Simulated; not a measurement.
{"formula": "InAsSe3", "space_group": "Cmc2_1", "property": "phonon spectrum", "method": {"name": "harmonic phonons by finite displacements in r²SCAN+rVV10", "program": "Our DFT code for the forces and phonopy 4.13 for the interpolation, with our own scripts for the force constants and sums", "known_error": "In our tests of r²SCAN, 11 of 136 crystals with a measured structure had an imaginary mode, and in 7 crystals whose lowest mode was at 20i to 73i cm⁻¹, VASP's lay within 9 cm⁻¹ of it."}, "notes": ["The force constants are from frozen waves at 6 distinct wavevectors, on a superlattice that is at least 7 Å across.", "The LO–TO splitting is from Born charges and ε∞ found by perturbation theory in our DFT code with r²SCAN.", "The optical frequencies at Γ are without the shift of the longitudinal modes.", "The zone's boundary is listed only where a wave doubles the cell.", "The dispersion's lines are in the reciprocal axes of the conventional cell, and run from Γ up to the wave that doubles the primitive cell. A point with * is interpolated, which is least sure for the lowest branches, and can make a real mode imaginary. At ζ = 0 the longitudinal modes have their shift for that direction. On a superlattice under 10 Å across, a low mode with * can be off by half or more, as one was in our test of HfVGe. A mode with * that lies below the lowest calculated one may be the interpolation's own error.", "A negative frequency is an imaginary one.", "Wavevectors q are in the reciprocal axes of the conventional cell. After ≡ comes the shortest equivalent one."], "caution": "Some of these results are doubtful; see the notes after them.", "values": {"has_imaginary_modes": true, "most_imaginary_frequency_cm-1": -11, "most_imaginary_at": "q = (1, 0, 0) ≡ (0, 1, 0)", "highest_frequency_cm-1": 253, "optical_frequencies_at_gamma_cm-1": [33, 46, 63, 69, 77, 78, 93, 98, 99, 102, 113, 113, 124, 125, 136, 139, 141, 153, 161, 166, 173, 173, 185, 213, 226, 238, 250], "highest_longitudinal_frequency_at_gamma_cm-1": 253, "frequencies_at_zone_boundary_cm-1": {"q = (1, 0, 0) ≡ (0, 1, 0)": [-11, 23, 31, 34, 46, 65, 70, 76, 78, 90, 93, 96, 98, 106, 112, 127, 129, 140, 143, 144, 153, 159, 165, 173, 174, 189, 217, 225, 246, 251], "q = (0, 0, 1/2)": [41, 41, 47, 47, 61, 61, 71, 71, 89, 89, 100, 100, 100, 100, 124, 124, 137, 137, 147, 147, 163, 163, 163, 163, 182, 182, 219, 219, 234, 234], "q = (1, 0, 1/2) ≡ (0, 1, 1/2)": [49, 49, 50, 50, 60, 60, 67, 67, 92, 92, 95, 95, 97, 97, 122, 122, 141, 141, 148, 148, 162, 162, 164, 164, 184, 184, 218, 218, 231, 231], "q = (1/2, 1/2, 0)": [50, 52, 75, 76, 77, 83, 96, 96, 108, 111, 115, 115, 121, 121, 128, 131, 139, 140, 145, 145, 163, 166, 172, 173, 182, 182, 198, 199, 208, 209], "q = (1/2, 1/2, 1/2)": [55, 55, 62, 62, 82, 82, 89, 89, 98, 98, 108, 108, 119, 119, 126, 126, 135, 135, 140, 140, 168, 168, 179, 179, 181, 181, 202, 202, 230, 230]}, "dispersion_cm-1": {"(ζ, 0, 0)": {"ζ = 0": [0, 0, 0, 33, 46, 63, 69, 77, 86, 93, 98, 102, 113, 113, 122, 124, 125, 136, 141, 153, 158, 166, 173, 173, 185, 212, 213, 226, 238, 250], "ζ = 1/12*": [-13, 16, 32, 39, 55, 61, 75, 76, 87, 93, 98, 106, 113, 115, 124, 125, 127, 135, 144, 154, 158, 167, 172, 173, 184, 211, 213, 224, 235, 246], "ζ = 1/2*": [50, 52, 75, 76, 77, 83, 96, 96, 108, 112, 115, 115, 120, 121, 128, 131, 139, 140, 145, 145, 163, 166, 172, 173, 182, 182, 198, 199, 208, 209], "ζ = 1": [-11, 23, 31, 34, 46, 65, 70, 76, 78, 90, 93, 96, 98, 106, 112, 127, 129, 140, 143, 144, 153, 159, 165, 173, 174, 189, 217, 225, 246, 251]}, "(0, ζ, 0)": {"ζ = 0": [0, 0, 0, 33, 46, 63, 69, 77, 77, 93, 98, 99, 102, 113, 113, 124, 128, 136, 139, 144, 153, 161, 166, 173, 173, 188, 213, 228, 246, 250], "ζ = 1/2*": [-8, 15, 21, 33, 46, 64, 70, 77, 77, 92, 96, 97, 99, 109, 112, 126, 128, 138, 141, 144, 153, 160, 165, 173, 173, 189, 215, 227, 246, 251], "ζ = 1": [-11, 23, 31, 34, 46, 65, 70, 76, 78, 90, 93, 96, 98, 106, 112, 127, 129, 140, 143, 144, 153, 159, 165, 173, 174, 189, 217, 225, 246, 251]}, "(0, 0, ζ)": {"ζ = 0": [0, 0, 0, 33, 46, 65, 69, 77, 77, 96, 99, 102, 106, 113, 113, 125, 132, 136, 139, 141, 161, 166, 169, 173, 181, 185, 226, 231, 238, 253], "ζ = 1/8*": [-4, 14, 24, 35, 48, 63, 68, 76, 81, 95, 99, 101, 105, 112, 117, 125, 131, 136, 139, 142, 161, 165, 169, 173, 182, 184, 225, 232, 237, 250], "ζ = 1/4*": [13, 28, 40, 46, 54, 59, 66, 72, 86, 93, 99, 101, 102, 110, 122, 125, 133, 136, 139, 143, 161, 165, 166, 173, 181, 182, 222, 232, 235, 240], "ζ = 1/2": [41, 41, 47, 47, 61, 61, 71, 71, 89, 89, 100, 100, 100, 100, 124, 124, 137, 137, 147, 147, 163, 163, 163, 163, 182, 182, 219, 219, 234, 234]}}, "density_of_states": {"bin_width_cm-1": 20, "percent_of_modes": [1, 3, 8, 9, 12, 13, 12, 10, 14, 7, 5, 6, 1], "percent_imaginary": 0.1}, "mean_frequency_cm-1": null, "zero_point_energy_meV_per_atom": null, "vibrational_entropy_J_per_K_mol_atoms": null, "isochoric_heat_capacity_J_per_K_mol_atoms": null}, "structure": {"cell": {"a": 3.855, "b": 19.414, "c": 6.598}, "sites": [["In", "4a", 0, 0.162, 0], ["As", "4a", 0, 0.3522, 0.0001], ["Se", "4a", 0, 0.0791, 0.3424], ["Se", "4a", 0, 0.2502, 0.6535], ["Se", "4a", 0, 0.4164, 0.3236]], "relaxed_in": "r²SCAN+rVV10", "starting_structure": "a calculated one from the Alexandria database"}, "ground_state": {"method": "r²SCAN+rVV10", "program": "our DFT code", "energy_above_hull_meV_per_atom": 4, "magnetic_order": "none"}, "notes_on_the_results": {"notes": ["There are imaginary modes at 1 of the 6 wavevectors that were calculated. The lowest calculated mode is 11i cm⁻¹ at the zone-boundary point q = (1, 0, 0) ≡ (0, 1, 0). It has 56% of its kinetic energy on Se, 26% on In and 18% on As, and moves the atoms mostly along c. So the crystal would probably distort at 0 K, unless zero-point motion prevents it. Heat can make such a structure stable, which harmonic phonons can't show.", "The sums over the modes don't count as values, since they need every mode to be real. With every imaginary mode, which is 0.1% of all, taken as a real one of the same size, the sums over the zone give a mean frequency of 129 cm⁻¹, a zero-point energy of 24.0 meV per atom, and at 298 K an entropy of 40.0 and a heat capacity of 24.0 J/(K·mol of atoms).", "The remaining notes are on the crystal's structure and ground state.", "The crystal's relaxation moved far from the starting structure.", "At its size, the gap in r²SCAN+rVV10 is typically 20 to 40% too narrow, by our tests, and can be under half the real one."]}, "run_times": {"this_property": ["Our DFT code, r²SCAN+rVV10 single point, 81 runs: from 11 s (10 atoms, 128 k-points) to 54 s (20 atoms, 64 k-points) on 16 vCPUs, summing to 41 min.", "Our DFT code, r²SCAN DFPT permittivity and Born charges with their ground state (10 atoms, 135 k-points, 288-point k-mesh for the density and further k-points of its own for the field's response): 4.1 min on 4 vCPUs (AMD EPYC 9R45).", "phonopy, phonon spectrum and thermal properties from given force constants (10 atoms): 2 s on 4 vCPUs (Intel Xeon).", "phonopy, phonon density of states from given force constants (10 atoms): 2 s on 4 vCPUs (Intel Xeon).", "phonopy, phonon dispersion from given force constants (10 atoms): 1 s on 4 vCPUs (Intel Xeon).", "Together these used 11 vCPU-hours."]}}